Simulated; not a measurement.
{"material": "amorphous As₁₂Te₈₈", "family": "selector and phase-change alloys", "design": {"base": "Te", "second": "As", "second_percent": 12, "third": null, "third_percent": 0, "fourth": null, "fourth_percent": 0}, "nominal_atomic_percent": {"As": 12.0, "Te": 88.0}, "method": "One cell of this glass. A learned potential (a NEP) made a melt of about 100 atoms at 1400 K. The DFT code then cooled it on r²SCAN+rVV10's own forces, from 1200 to 300 K at 14 K/ps under 0.3 GPa, at Γ, with large-core PAW datasets, a cutoff of 300 eV, a smearing of 0.15 eV, steps of 12 fs and a loose convergence of the electrons. It then relaxed the atoms and the volume at 0 K, with its usual datasets. One cell's values scatter about the glass's. The load was chosen to bring six trial glasses near their measured densities when a learned potential cooled them. So fast a quench leaves more disorder than a real glass has, and the composition may really crystallise or unmix. The DFT code calculated the cells in r²SCAN+rVV10 at Γ, without spin. A cell counts as relaxed if no force is over 0.15 eV/Å. A learned potential proposes how the ions follow a strain or a field, and directions in which it slides are pinned. That can leave one cell's modulus a fifth too high. The moduli are Voigt's averages, an upper bound. Neighbours are counted within 0.4 Å of the sum of their covalent radii but not across four-membered rings, and their means are over the atoms. The mean bond length averages each kind of bond's median. The formation energy is from the elements' crystals, in the same build and at the same cutoff but on their own k-meshes, with no correction. The electrons' responses are plain r²SCAN's. ε∞ and the Born charges are by perturbation theory, on a shifted 2×2×2 mesh. The spectrum is the DFT code's, of independent electrons on a 2×2×2 mesh, with the empty bands raised by HSE06's shift. Tauc's line is fitted where α is 100,000 to 400,000 per cm. The index is at 1550 nm, from that spectrum alone. The index leaves out the defects' absorption, below the Tauc gap or under 0.25 eV in r²SCAN. From that cut up to the foot of the range of Tauc's fit, or to 0.2 eV above the cut if that is higher, ε₂ is capped by a curve of Tauc's form, (1 − cut/E)², which is scaled to meet the spectrum there, so that ε₂ falls to zero with no step. That shape is a choice. The cut, and the share of ε₂ that the cap keeps, are the whole glass's. A nearly gapless cell's index can be a fifth from the others'. In plain r²SCAN this cell's gap is 0.52 eV at Γ, but 0.32 eV on the spectrum's mesh, so a gap at Γ overstates its band gap.", "check_against_measurements": "None of these values has been checked against measurements.", "atoms_in_the_cell": {"As": 12, "Te": 88}, "density_g_per_cm3": 5.625, "youngs_modulus_gpa": null, "mean_coordination": 2.16, "mean_bond_length_angstrom": 2.753, "formation_energy_ev_per_atom": 0.115, "static_dielectric_constant": 34.19, "refractive_index": 4.897, "tauc_gap_ev": null, "bulk_modulus_gpa": null, "shear_modulus_gpa": null, "electronic_dielectric_constant": 19.399, "hse06_gap_between_levels_at_gamma_ev": 0.825, "failures": [], "structure_relaxed_by_dft": {"cubic_cell_side_angstrom": 15.298, "positions_angstrom": {"As": [[13.953, 3.395, 3.905], [6.162, 3.192, 13.5], [12.317, 3.709, 8.996], [2.487, 14.999, 12.586], [8.694, 5.428, 12.253], [4.673, 11.013, 14.294], [11.998, 7.378, 10.458], [12.048, 5.14, 13.116], [10.746, 7.847, 3.528], [14.998, 9.458, 13.497], [1.435, 2.976, 11.043], [11.724, 6.671, 6.606]], "Te": [[11.145, 11.357, 13.424], [6.376, 5.888, 11.079], [7.733, 5.003, 14.671], [8.61, 11.801, 10.931], [6.477, 0.071, 0.822], [11.069, 14.236, 13.507], [7.059, 2.333, 9.263], [10.589, 9.941, 1.998], [10.369, 5.478, 9.197], [12.516, 13.75, 2.225], [14.701, 13.952, 11.691], [4.671, 1.735, 7.725], [5.057, 5.29, 1.556], [6.734, 11.992, 2.377], [1.442, 6.796, 6.856], [7.964, 15.096, 5.933], [0.743, 7.982, 10.717], [13.31, 5.201, 2.102], [3.705, 1.567, 11.205], [2.614, 4.402, 2.942], [9.251, 13.322, 2.505], [7.153, 11.919, 14.915], [14.745, 14.737, 3.735], [12.977, 11.472, 3.798], [0.865, 7.579, 0.656], [0.761, 5.144, 14.699], [12.642, 0.708, 6.227], [5.192, 9.03, 5.569], [9.138, 8.319, 5.596], [4.515, 11.652, 6.154], [13.58, 11.168, 14.982], [4.504, 14.101, 14.071], [7.241, 8.14, 9.799], [11.68, 12.362, 8.337], [3.558, 11.101, 1.395], [10.74, 1.75, 7.992], [2.83, 4.271, 7.32], [4.396, 12.699, 10.295], [13.292, 2.869, 13.613], [5.189, 8.078, 1.839], [13.608, 4.821, 6.933], [7.339, 9.696, 12.255], [6.323, 11.711, 8.506], [7.681, 4.648, 3.391], [3.952, 7.742, 7.664], [10.487, 12.727, 5.755], [13.904, 9.774, 11.113], [10.307, 8.262, 13.574], [5.668, 5.525, 5.132], [0.61, 10.472, 6.79], [5.961, 1.708, 5.273], [8.35, 11.004, 5.795], [9.354, 2.894, 11.505], [8.04, 1.329, 13.482], [1.43, 6.749, 3.408], [1.672, 11.208, 13.002], [12.723, 7.277, 14.58], [14.345, 15.067, 14.224], [10.752, 15.131, 10.962], [1.467, 1.213, 14.443], [13.389, 0.405, 10.059], [1.823, 11.366, 4.525], [10.788, 4.38, 1.234], [3.292, 5.068, 13.562], [9.431, 4.232, 5.634], [15.247, 10.58, 2.371], [0.033, 12.994, 7.843], [4.913, 8.369, 14.407], [7.439, 14.896, 8.674], [3.944, 15.225, 3.362], [8.51, 0.758, 2.747], [11.633, 2.188, 4.08], [15.2, 1.697, 2.243], [13.067, 8.162, 4.765], [11.36, 1.935, 0.119], [2.465, 14.278, 7.595], [2.859, 5.16, 10.798], [10.369, 10.182, 9.272], [13.773, 5.561, 11.174], [12.861, 8.425, 8.19], [0.815, 2.754, 8.482], [4.858, 2.296, 0.325], [6.15, 14.499, 11.72], [2.547, 13.77, 1.2], [7.477, 5.539, 7.261], [2.007, 0.568, 5.282], [8.756, 8.347, 0.592], [2.761, 9.918, 10.747]]}}, "notes_on_the_results": {"why_null": "Values of tauc_gap_ev that aren't known to be sound are left out. Values of youngs_modulus_gpa, bulk_modulus_gpa and shear_modulus_gpa that aren't known to be sound are left out."}, "run_times": ["melt and quench on a learned NEP in LAMMPS, and an anneal on PET-MAD-S 1.6, of which only 4 hot melts are used here, 6 runs (100 atoms): 1,246 to 1,513 s each on 4 vCPUs (AMD EPYC).", "r²SCAN+rVV10 dynamics in the DFT code, for one of a quench's four stages, 16 runs (100 atoms): 148 to 219 s each on one H100.", "r²SCAN+rVV10 relaxation, 4 runs (100 atoms): 381 to 609 s each on 8 vCPUs (Intel Xeon).", "r²SCAN optical spectrum and HSE06 levels in the DFT code, 4 runs (100 atoms): 209 to 412 s each on 16 vCPUs (AMD EPYC, Intel Xeon).", "r²SCAN+rVV10 elastic constants in the DFT code, with the ions' moves proposed by the learned potential PET-MAD-S 1.6, 4 runs (100 atoms): 229 to 454 s each on 16 vCPUs (AMD EPYC, Intel Xeon).", "r²SCAN response to a field in the DFT code, 4 runs (100 atoms): 38 to 50 s each on one H100.", "r²SCAN+rVV10 force constants in the DFT code, along moves proposed by the learned potential PET-MAD-S 1.6, 4 runs (100 atoms): 164 to 292 s each on 16 vCPUs (AMD EPYC, Intel Xeon)."]}